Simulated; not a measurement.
{"material": "amorphous Ti₀.₈Sc₀.₂O₁.₉ on 4H-SiC", "family": "amorphous insulators on GaN and silicon carbide", "design": {"channel": "4H-SiC", "host": "Ti", "guest": "Sc", "share": 0.2, "nitrogen": 0}, "what": "one cell of amorphous Ti₀.₈Sc₀.₂O₁.₉", "formula": "Sc8Ti32O76", "method": "Quenched from the melt with the learned potential PET-MAD, which also gave the vibrations, and relaxed with its cell in r²SCAN (our DFT code). The gap with vibrations is from one snapshot, so its difference from the gap at rest is noisy. A gap is at Γ. It passes over one filled level for every 20 anions, and up to as many empty ones that are spread over fewer than ten atoms. Our DFT code is version 0.2.0, and VASP is version 6.6.1, in our patched build r10. PET-MAD gives forces in two ways, as the gradient of its energy and by a quicker direct prediction, which needn't agree with it. This cell was quenched with the gradient, and the glasses in the method's own check against measurements with the direct forces. The optical permittivity is from r²SCAN in VASP.", "check_against_measurements": {"summary": "Barriers for holes were compared with 18 photoemission values from three groups, mostly of simple oxides on GaN. A change of insulator within one group's values was 0.63 eV off, against 1.03 eV for predicting no change, but among the metal oxides alone it was hardly better than predicting no change. Barriers for electrons failed the same check (1.6 eV off, no better than no change), and oxynitrides, the interface's own dipole and the other properties are unchecked.", "properties": {"barrier for holes": {"bar": "missed, with an error in a change of 0.63 eV, where 0.5 was allowed and predicting no change gives 1.03", "least_change_taken_as_resolved": "0.65 eV"}}, "failed": {"barrier for electrons": "an error in a change of 1.63 eV, against a bar of 0.50 and 1.60 for predicting no change"}}, "known_limit": "Against 12 measured cases on GaN and SiC, ten of this method's conduction edges were within about 0.8 eV, as often high as low. MgO's was about 3 eV too low, and that of an oxide of Al and Ti 1.5 eV too high. So a change in the barrier for electrons between insulators was no better than predicting none.", "caveats": ["By our own rule, a cell is partly crystallised if its cations' strongest Bragg peak is over half a perfect crystal's. Glassy ones have 0.15 to 0.4 of it, and some lie between.", "The hybrid's gaps of these glasses can miss those of real films by about 2 eV either way. Silica's is 9.9 eV against a measured 8.9 (Afanas'ev and Stesmans, 2000), and MgO's barriers on GaN are 2.3 eV for holes and 0.1 for electrons, against a measured 1.2 and 2.8 (Supardan and colleagues, 2019)."], "quench_ps": 13.8, "partly_crystallised": false, "density_g_cm3": 3.43, "optical_permittivity_zz": 4.619, "gap_ev": {"r2scan": 3.275, "hse06": 4.475, "dielectric_dependent_pbe0": 4.918, "dielectric_dependent_pbe0_with_vibrations": 4.728}, "cations": {"Sc": {"anions_around": 6.125, "median_bond_angstrom": 2.128}, "Ti": {"anions_around": 5.469, "median_bond_angstrom": 1.936}}, "largest_force_left_ev_angstrom": 0.045, "structure_from_learned_potential": {"lattice_angstrom": [[11.459, 0.0, 0.0], [0.0, 11.459, 0.0], [0.0, 0.0, 11.459]], "sites_fractional": [["Sc", 0.3132, 0.5567, 0.9902], ["O", 0.7398, 0.4816, 0.809], ["O", 0.72, 0.3409, 0.3864], ["O", 0.5272, 0.7366, 0.451], ["O", 0.4166, 0.0023, 0.5098], ["O", 0.5747, 0.3223, 0.5723], ["Ti", 0.571, 0.8693, 0.005], ["Sc", 0.7432, 0.6197, 0.0852], ["O", 0.2869, 0.7866, 0.5848], ["Ti", 0.9709, 0.8159, 0.2278], ["O", 0.545, 0.0105, 0.9347], ["O", 0.8659, 0.1281, 0.3673], ["Ti", 0.1029, 0.3667, 0.8642], ["Ti", 0.337, 0.5076, 0.7228], ["O", 0.3391, 0.5979, 0.1633], ["O", 0.1288, 0.2244, 0.7952], ["O", 0.6775, 0.0566, 0.7629], ["Ti", 0.0543, 0.5416, 0.6478], ["O", 0.4493, 0.5149, 0.361], ["O", 0.2387, 0.113, 0.6374], ["Ti", 0.6794, 0.7333, 0.3211], ["Sc", 0.7493, 0.3451, 0.2028], ["O", 0.8222, 0.5053, 0.2236], ["O", 0.5532, 0.0221, 0.3181], ["Sc", 0.8415, 0.225, 0.5128], ["Ti", 0.4245, 0.2699, 0.0496], ["O", 0.5869, 0.8897, 0.6257], ["O", 0.3269, 0.3243, 0.171], ["O", 0.1231, 0.5014, 0.2551], ["O", 0.1304, 0.9297, 0.6858], ["O", 0.1347, 0.8277, 0.2332], ["O", 0.4609, 0.4386, 0.017], ["O", 0.4792, 0.1259, 0.119], ["O", 0.3368, 0.3614, 0.6844], ["Ti", 0.0759, 0.1002, 0.6873], ["Ti", 0.2864, 0.9643, 0.5924], ["O", 0.9355, 0.3484, 0.4204], ["O", 0.9539, 0.8199, 0.3879], ["O", 0.9508, 0.053, 0.7841], ["Ti", 0.3017, 0.245, 0.3038], ["Ti", 0.5502, 0.383, 0.4097], ["O", 0.1636, 0.6384, 0.0425], ["Ti", 0.8001, 0.4769, 0.4512], ["O", 0.4198, 0.2832, 0.3989], ["O", 0.9058, 0.5874, 0.9925], ["O", 0.0794, 0.7507, 0.8495], ["Ti", 0.6214, 0.1894, 0.6731], ["Sc", 0.7408, 0.0319, 0.2877], ["O", 0.1917, 0.6023, 0.7094], ["O", 0.0248, 0.3917, 0.9953], ["Sc", 0.9805, 0.4789, 0.1484], ["Ti", 0.1951, 0.9665, 0.3105], ["Ti", 0.605, 0.415, 0.914], ["Ti", 0.5196, 0.97, 0.7707], ["O", 0.4527, 0.8634, 0.1032], ["Ti", 0.0265, 0.7015, 0.9885], ["O", 0.7656, 0.6553, 0.4354], ["O", 0.345, 0.8872, 0.3015], ["Ti", 0.8216, 0.1278, 0.8157], ["Ti", 0.9115, 0.7275, 0.5041], ["Ti", 0.188, 0.6493, 0.2278], ["O", 0.7129, 0.1716, 0.1771], ["Ti", 0.6403, 0.4512, 0.6567], ["O", 0.5888, 0.2618, 0.9872], ["O", 0.6544, 0.1081, 0.5171], ["O", 0.6913, 0.8778, 0.3979], ["O", 0.0766, 0.072, 0.2568], ["O", 0.5956, 0.6388, 0.2074], ["O", 0.7922, 0.7467, 0.216], ["O", 0.5447, 0.8133, 0.8487], ["O", 0.7999, 0.4261, 0.5974], ["O", 0.7906, 0.21, 0.6759], ["O", 0.2382, 0.4463, 0.8757], ["O", 0.0315, 0.7157, 0.6184], ["O", 0.6271, 0.6467, 0.6821], ["O", 0.6302, 0.5062, 0.4958], ["Ti", 0.1504, 0.7745, 0.7055], ["O", 0.4779, 0.1285, 0.7193], ["O", 0.619, 0.3144, 0.7805], ["Ti", 0.6309, 0.1187, 0.0514], ["Ti", 0.5372, 0.6528, 0.827], ["O", 0.7268, 0.7935, 0.0004], ["O", 0.5105, 0.4905, 0.7739], ["O", 0.8085, 0.7931, 0.6021], ["O", 0.006, 0.6648, 0.1862], ["O", 0.6049, 0.5999, 0.9569], ["O", 0.7382, 0.4298, 0.0249], ["O", 0.3869, 0.575, 0.5858], ["O", 0.3774, 0.6392, 0.852], ["O", 0.9588, 0.5613, 0.4904], ["O", 0.1498, 0.2752, 0.354], ["O", 0.8597, 0.2769, 0.882], ["O", 0.342, 0.224, 0.9332], ["O", 0.9373, 0.2986, 0.1934], ["Ti", 0.5681, 0.9837, 0.4787], ["Ti", 0.8597, 0.4305, 0.8982], ["O", 0.3715, 0.9376, 0.74], ["O", 0.3056, 0.0904, 0.2592], ["O", 0.8723, 0.9551, 0.1994], ["O", 0.7849, 0.0573, 0.9698], ["Ti", 0.4344, 0.9827, 0.2196], ["O", 0.9993, 0.1577, 0.571], ["Ti", 0.9981, 0.2006, 0.3021], ["Ti", 0.6549, 0.7557, 0.5725], ["Ti", 0.3701, 0.6887, 0.4815], ["Sc", 0.0849, 0.4311, 0.4143], ["O", 0.5721, 0.3886, 0.2332], ["O", 0.9944, 0.4632, 0.7807], ["O", 0.9613, 0.8386, 0.0436], ["O", 0.181, 0.9663, 0.4603], ["Sc", 0.3219, 0.2098, 0.7575], ["O", 0.661, 0.9594, 0.1239], ["O", 0.2495, 0.6596, 0.3736], ["Ti", 0.48, 0.5231, 0.2112], ["Ti", 0.8154, 0.9211, 0.0509], ["O", 0.1331, 0.434, 0.5771]]}, "structure_after_r2scan": {"lattice_angstrom": [[11.317, 0.235, 0.013], [0.235, 11.419, -0.045], [0.013, -0.045, 11.646]], "sites_fractional": [["Sc", 0.3096, 0.5613, 0.992], ["O", 0.7373, 0.4846, 0.8113], ["O", 0.7183, 0.3485, 0.3855], ["O", 0.5253, 0.7332, 0.4575], ["O", 0.4168, 0.0028, 0.5066], ["O", 0.5764, 0.3298, 0.5731], ["Ti", 0.5693, 0.8737, 0.999], ["Sc", 0.7403, 0.6216, 0.082], ["O", 0.2926, 0.7805, 0.5903], ["Ti", 0.9723, 0.8151, 0.2348], ["O", 0.5467, 0.0154, 0.9296], ["O", 0.8649, 0.1325, 0.3635], ["Ti", 0.1072, 0.3657, 0.8659], ["Ti", 0.3378, 0.5012, 0.7276], ["O", 0.3353, 0.5992, 0.1653], ["O", 0.1271, 0.2235, 0.7903], ["O", 0.6806, 0.0547, 0.7601], ["Ti", 0.0529, 0.5371, 0.6487], ["O", 0.4517, 0.53, 0.37], ["O", 0.2361, 0.1116, 0.6305], ["Ti", 0.6834, 0.7374, 0.3181], ["Sc", 0.7529, 0.3491, 0.2021], ["O", 0.8212, 0.5084, 0.2092], ["O", 0.5539, 0.0373, 0.3194], ["Sc", 0.8426, 0.2222, 0.5134], ["Ti", 0.417, 0.2718, 0.0427], ["O", 0.5886, 0.8909, 0.6213], ["O", 0.3214, 0.3216, 0.1673], ["O", 0.1283, 0.4922, 0.2608], ["O", 0.1332, 0.9282, 0.683], ["O", 0.1377, 0.8234, 0.2369], ["O", 0.4533, 0.4361, 0.0077], ["O", 0.4786, 0.13, 0.115], ["O", 0.3358, 0.3541, 0.6934], ["Ti", 0.0762, 0.0987, 0.684], ["Ti", 0.2909, 0.9593, 0.5918], ["O", 0.9342, 0.3473, 0.4215], ["O", 0.948, 0.8265, 0.3917], ["O", 0.9553, 0.0514, 0.7848], ["Ti", 0.3059, 0.2465, 0.3004], ["Ti", 0.5511, 0.3905, 0.4158], ["O", 0.1469, 0.625, 0.0495], ["Ti", 0.8014, 0.4763, 0.4594], ["O", 0.4252, 0.2925, 0.3926], ["O", 0.9033, 0.5881, 0.9938], ["O", 0.0816, 0.7471, 0.8432], ["Ti", 0.6236, 0.1934, 0.6698], ["Sc", 0.7399, 0.0399, 0.2851], ["O", 0.1921, 0.5959, 0.7052], ["O", 0.0235, 0.3875, 0.9941], ["Sc", 0.9878, 0.4812, 0.1478], ["Ti", 0.2038, 0.9613, 0.31], ["Ti", 0.6004, 0.4145, 0.9142], ["Ti", 0.5284, 0.9732, 0.768], ["O", 0.4485, 0.8719, 0.0933], ["Ti", 0.0238, 0.6976, 0.9757], ["O", 0.7694, 0.653, 0.427], ["O", 0.3585, 0.8864, 0.2954], ["Ti", 0.822, 0.1255, 0.8163], ["Ti", 0.9118, 0.7263, 0.5015], ["Ti", 0.1837, 0.6445, 0.2392], ["O", 0.714, 0.1766, 0.1721], ["Ti", 0.6427, 0.456, 0.6628], ["O", 0.5858, 0.2607, 0.9814], ["O", 0.6576, 0.1123, 0.5166], ["O", 0.6869, 0.8805, 0.3945], ["O", 0.0804, 0.0684, 0.2567], ["O", 0.5935, 0.6493, 0.2096], ["O", 0.7911, 0.7519, 0.2101], ["O", 0.5442, 0.8166, 0.8458], ["O", 0.8031, 0.4215, 0.6023], ["O", 0.7934, 0.2043, 0.6753], ["O", 0.2367, 0.4526, 0.8778], ["O", 0.0348, 0.7148, 0.6126], ["O", 0.6178, 0.6458, 0.6872], ["O", 0.6345, 0.514, 0.5047], ["Ti", 0.1532, 0.7708, 0.6991], ["O", 0.4829, 0.1322, 0.7157], ["O", 0.6221, 0.316, 0.779], ["Ti", 0.6321, 0.1207, 0.0492], ["Ti", 0.5282, 0.6559, 0.8324], ["O", 0.7263, 0.7935, 0.9988], ["O", 0.5073, 0.4925, 0.7792], ["O", 0.8041, 0.7798, 0.6021], ["O", 0.0044, 0.6597, 0.2147], ["O", 0.5949, 0.6034, 0.9621], ["O", 0.7349, 0.4276, 0.0216], ["O", 0.3902, 0.5626, 0.5888], ["O", 0.3676, 0.6472, 0.8553], ["O", 0.9582, 0.5576, 0.4951], ["O", 0.1528, 0.2699, 0.3553], ["O", 0.8581, 0.2742, 0.8805], ["O", 0.3316, 0.2243, 0.9306], ["O", 0.9419, 0.301, 0.1956], ["Ti", 0.5707, 0.9901, 0.4761], ["Ti", 0.8583, 0.4278, 0.9007], ["O", 0.3746, 0.9491, 0.7361], ["O", 0.3092, 0.0906, 0.2595], ["O", 0.8722, 0.957, 0.1984], ["O", 0.7855, 0.0515, 0.9697], ["Ti", 0.4424, 0.9871, 0.2161], ["O", 0.9998, 0.1516, 0.5656], ["Ti", 0.0009, 0.1995, 0.3022], ["Ti", 0.6471, 0.748, 0.574], ["Ti", 0.3735, 0.6743, 0.4846], ["Sc", 0.0851, 0.4267, 0.417], ["O", 0.5713, 0.4011, 0.2329], ["O", 0.9961, 0.4636, 0.7839], ["O", 0.9637, 0.829, 0.0487], ["O", 0.1876, 0.9574, 0.4564], ["Sc", 0.3185, 0.1981, 0.7572], ["O", 0.6556, 0.9624, 0.1241], ["O", 0.2442, 0.6552, 0.3829], ["Ti", 0.4814, 0.5366, 0.2207], ["Ti", 0.8148, 0.917, 0.0544], ["O", 0.1305, 0.4246, 0.5795]]}, "run_times": ["r²SCAN and HSE06 on the channel's crystal in our DFT code (8 atoms): 8 s on 16 vCPUs (Intel Xeon).", "melt and quench of the insulator on the channel with PET-MAD, 10 runs (267 atoms): 1,107 to 2,271 s each on 16 vCPUs (AMD EPYC, Intel Xeon).", "r²SCAN relaxation of the stack in our DFT code, 10 runs (363 atoms): 186 to 449 s each on 16 vCPUs (Intel Xeon).", "melt, quench and vibrations of the glass with PET-MAD, on its energy's gradient, 6 runs (116 atoms): 4,211 to 4,891 s each on 4 vCPUs (AMD EPYC).", "r²SCAN relaxation of the glass in our DFT code, 6 runs (116 atoms): 177 to 601 s each on 16 vCPUs (AMD EPYC, Intel Xeon).", "levels of the glass in our DFT code, once with HSE06 and twice with dielectric-dependent PBE0, 6 runs (116 atoms): 321 to 1,067 s each on 16 vCPUs (AMD EPYC, Intel Xeon)."]}